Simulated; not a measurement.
{"formula": "W3Co3N", "space_group": "Fd-3m", "property": "magnetocrystalline anisotropy and orbital moments", "method": {"name": "r²SCAN with spin–orbit coupling, by second variation with a local stand-in for r²SCAN's exchange–correlation kernel in the spins' response", "program": "dft", "known_error": "We haven't tested its orbital moments against measurements."}, "notes": ["Orbital moments are means over a site's atoms, within atomic spheres, in second variation, and positive where parallel to the atom's spin.", "The finest k-mesh has 125 points, with 182 empty bands and a smearing of 0.1 eV.", "An element's sites are numbered as they come in the structure.", "The remaining notes are on the crystal's structure and ground state.", "r²SCAN can give a metal moments that are too large, or that the real one lacks, and can choose the wrong order.", "r²SCAN puts the magnetic metals Cr, Fe and Co too low in energy beside many of their compounds, so this crystal's energy above the hull may be too high."], "structure": {"origin_choice": 2, "cell": {"a": 10.999}, "sites": [["W", "48f", 0.425, 0.125, 0.125], ["Co", "16c", 0, 0, 0], ["Co", "32e", 0.2054, 0.2054, 0.2054], ["N", "16d", 0.5, 0.5, 0.5]], "relaxed_in": "r²SCAN", "starting_structure": "a calculated one from the Materials Project"}, "values": {"anisotropy_constant_MJ_per_m3": null, "spin_magnetisation_T": 0.75, "orbital_moments_μB": {"spins along a": {"W": -0.025, "Co1": 0.088, "Co2": 0.081}}}, "ground_state": {"method": "r²SCAN", "program": "dft", "energy_above_hull_meV_per_atom": 81, "magnetic_order": "ferromagnetic"}, "notes_on_the_results": {"notes": ["Spin–orbit coupling is added to the collinear state by second variation. In r²SCAN the spin moments within atomic spheres are W 0.07, Co1 1.80, Co2 1.70 μB.", "The crystal and its order are cubic, so to second order in the coupling no direction is favoured. The fourth-order constant that is left isn't calculated. In a metal it is usually some hundredths of a MJ/m³, but can be much more where an atom has a large orbital moment."]}, "run_times": {"this_property": ["r²SCAN single point with force-theorem magnetic anisotropy (28 atoms, 5×5×5 k-mesh, spin-polarised): 66 s on 16 vCPUs (AMD EPYC)."]}}